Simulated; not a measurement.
{"fragment": "H2O", "formula": "H2O", "covered_by": "PF3*, 4 in the cell, or 3.6 a nm²", "face": "Mo(110)", "about": "Part of a network of reactions for the thermal atomic layer deposition of Mo on itself. The slab was cut from the crystal at rev-vdW-DF2's lattice (a = 3.149 Å), and is 6.7 Å thick, with its lowest 50% of atoms held. In rev-vdW-DF2's tests of this slab with Cl, CO and an adatom, a finer k-mesh than the energies' moved an energy of adsorption by up to 0.03 eV (1.5%), a wider cell (where the site was the same) by 0.02 eV (0.8%), and more held layers by 0.02 eV (0.9%), where the percentages are of those energies' mean size. ", "method": "Plane-wave PAW DFT in our DFT code. rev-vdW-DF2 made the structures and vibrations, from starts that learned potentials proposed, and r²SCAN+rVV10, optB88-vdW and RPBE are single points on those structures. optB88-vdW is close kin to rev-vdW-DF2, so their agreement shows little. RPBE has no dispersion, so it binds large fragments too weakly, to the slab and to each other. A star marks what is adsorbed. Energies are electronic, with no zero-point energy unless they say so. PET-MAD ran with D3 dispersion. The slab is Mo64, with its lowest 32 atoms held, in a cell of 1.12 nm² by 22.5 Å, with a dipole correction. Its k-mesh is 2×2 shifted for structures and 3×3 for energies, which are extrapolated from a Gaussian smearing of 0.2 eV. Each energy had a search for lower electronic states. rev-vdW-DF2's also tested for a magnet, and the other methods have spin only where it found one. In a bond or a structure the slab's atoms are marked (s) and the layer's (l), and z is from the slab's highest atom under the layer alone. Atoms count as bonded within 1.22 times the sum of their covalent radii plus 0.1 Å, and hollows of different stacking aren't told apart. Wavenumbers are with the slab held still, so by the reduced mass the stretch of a bond to one of its atoms is too low, by up to about half where that atom is much the lighter. The layer is held still too, so the stretch of a heavy atom's bond to one of its light atoms can be several times too low. The layer's copies are spectators, and whatever the equation names is added to them. Every structure has that same count, which stay whole on the slab but are arranged anew, and its energy is taken against the layer alone, as its own search arranged it, which needn't be the lowest way. What is added can squeeze the spectators into the rest of a small cell, which can cost more than on a wide face at this coverage. Only a metal atom that is added, bare or in a complex, may bond to spectators, and not if one of its ligands is their like. Any other bond to one counts as another species, and so as another step. Whether such a layer would form, or last at a process's temperature, isn't tested here.", "the_layer_alone_in_rev-vdW-DF2": {"copies_by_their_bonds": {"P to 2 Mo": 4}}, "known_errors": ["Against 9 binding energies of H, O and small molecules on Ru, Rh and Ir, derived from measurements, the mean absolute error was 0.33 eV (29% of the mean size) in rev-vdW-DF2, 0.49 (43%) in r²SCAN+rVV10, 0.33 (29%) in optB88-vdW and 0.29 (25%) in RPBE. In rev-vdW-DF2, all of them were too strong. RPBE's error is mostly that of NH₃ and two alkanes, which it binds too weakly or not at all. In rev-vdW-DF2, 7 differences between them of over 0.2 eV (0.61 on average) were 25% off, and 100% had the right sign. So rev-vdW-DF2 missed our pass mark (0.2 eV and 25%, with differences under 50% off and 85% right in sign). Trends between faces are barely tested. No measured case had a halogen, a precursor or a large ligand, or was on Mo or a compound.", "That check is of clean faces. Among spectators only two values were checked, water's binding among O on Ru and CO's barrier to burning among O on Rh (with 0.44 of a layer, against the measured 0.5), and the mean absolute error was 0.18 eV (20% of the mean size) in rev-vdW-DF2, 0.33 (37%) in r²SCAN+rVV10, 0.18 (21%) in optB88-vdW and 0.27 (30%) in RPBE. These are too few for a pass.", "A lower arrangement may exist. A fragment that is no step's reactant has seldom had such a start.", "Of 161 random states and tops on covered faces, a search twice as long from another seed found one lower by over 0.1 eV for 29 (18%), by 1.12 eV at most, and only a higher one for 25. It found one for 1 of the 2 that had none.", "In 14 random cases with no spin in the narrower cells, VASP's r²SCAN+rVV10 gave the saddles' heights over their two ends within 0.008 eV of this program's on average (1.0% of their mean size), and 0.04 eV at worst."], "search": "The learned potential PET-MAD relaxed 72 starts, and then 48 changes to the lowest. Another learned potential relaxed the lowest again. DFT relaxed 5 of the proposed structures.", "reaction": "H2O(g) → H2O*", "its_energy_eV": {"covered": {"rev-vdW-DF2": -1.05, "r²SCAN+rVV10": -1.09, "optB88-vdW": -1.06, "RPBE": -0.53, "range": "0.56 eV, 60% of their mean size (0.04 eV without RPBE)", "signs": "agree"}, "clean": {"rev-vdW-DF2": -0.68, "r²SCAN+rVV10": -0.79, "optB88-vdW": -0.69, "RPBE": -0.29}}, "rise_from_the_clean_face_eV": {"rev-vdW-DF2": -0.37, "r²SCAN+rVV10": -0.3, "optB88-vdW": -0.37, "RPBE": -0.24, "range": "0.13 eV, 41% of their mean size (0.07 eV without RPBE)", "signs": "agree"}, "in_rev-vdW-DF2": {"bonded": "O to 2 Mo", "bonded_on_the_clean_face": "O to 1 Mo", "bonds_to_the_slab_Å": {"O1–Mo(s)": [2.37, 2.38]}, "own_bonds_Å": {"O1–H2": 0.98, "O1–H3": 0.99}, "bader_charge_e": 0.06, "bader_charges_e": {"O1": -1.2, "H2": 0.62, "H3": 0.63}, "work_function_eV": {"the_layer_alone": 5.43, "with_it": 5.35}, "wavenumbers_cm-1": "156 223 302 521 627 667 1574 3317 3484", "to_the_nearest_spectators_Å": ["H3–F(l) 1.77", "H2–F(l) 1.98", "H2–F(l) 2.50"], "structure_Å": "O1 0.00 0.00 1.93; H2 -0.18 0.74 2.56; H3 0.16 -0.82 2.46; Mo(s) -1.38 0.13 0.00; Mo(s) 1.33 0.10 -0.03; F(l) 0.84 -2.29 3.19; F(l) -1.77 1.66 3.29; F(l) 1.99 1.84 3.15"}, "run_times": ["a search for a fragment's layers with the learned potential PET-MAD (100 atoms): 1,724 s on 16 vCPUs (AMD EPYC).", "anneals by molecular dynamics, and relaxations with a learned potential, and not DFT (80 atoms): 136 s on one shared H100.", "relaxations with a learned potential, and not DFT, 2 runs (80 to 83 atoms): 2 to 4 s each on one shared H100.", "rev-vdW-DF2 relaxation of a slab in our DFT code, 9 runs (80 to 83 atoms): 99 to 291 s each on 16 vCPUs (AMD EPYC, Intel Xeon).", "rev-vdW-DF2 single point on a slab in our DFT code, with a search for lower electronic states, 4 runs (80 to 83 atoms): 33 to 656 s each on 16 vCPUs (AMD EPYC, Intel Xeon).", "a search for a fragment's poses with the learned potential PET-MAD (67 atoms): 46 s on 16 vCPUs (AMD EPYC).", "a search for a fragment's poses among spectators with the learned potential PET-MAD (83 atoms): 402 s on 16 vCPUs (AMD EPYC).", "r²SCAN+rVV10 single point on a slab in our DFT code, with a search for lower electronic states, 2 runs (80 to 83 atoms): 118 to 164 s each on 16 vCPUs (AMD EPYC).", "optB88-vdW single point on a slab in our DFT code, with a search for lower electronic states, 2 runs (80 to 83 atoms): 39 to 73 s each on 16 vCPUs (AMD EPYC).", "RPBE single point on a slab in our DFT code, with a search for lower electronic states, 2 runs (80 to 83 atoms): 34 s each on 16 vCPUs (AMD EPYC).", "rev-vdW-DF2 force constants of an adsorbate by finite differences in our DFT code (83 atoms): 396 s on 16 vCPUs (AMD EPYC)."]}